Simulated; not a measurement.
{"formula": "Ba2AgAu4Ga3", "space_group": "P-4m2", "property": "orbital make-up of the electronic states", "method": {"name": "r²SCAN, with Löwdin's projections of the states", "program": "our DFT code", "known_error": "In our tests on 61 crystals, our DFT code and VASP agreed within 0.05 eV on a centre and 1 point on a share nine times in ten, but another choice of orbitals often changes a share by 10 to 60% of itself, and typically moves a centre by 0.1 eV, or by 0.3 for an early metal's d and 0.7 for a metal's p."}, "notes": ["Our DFT code projects the states on free atoms' orbitals, made orthogonal by Löwdin's method, and our own script averages over energy, so counts and shares are approximate.", "A shell's centre is the mean energy of the middle 80% of its filled states, over all its element's atoms, and its marks are the means around their 10% and 90% points. Its count includes its share of the bonds, so a formally empty shell has one too.", "Energies are from the Fermi level, and states are counted down to −12 eV, or −17 for Ba 5p, Ga 4s and Ga 4p. A shell may have gaps between its marks, so its centre is a mean and needn't be a level. Weight in a distant band can pull a mark far out, and the centre too.", "Densities of states are of both spins, and are converged to about 5%, except beside narrow peaks and in dips. Those at the Fermi level are averaged over about 0.1 eV, so beside a steep edge they take in its tail.", "The rest of the states lies in shells that aren't named, such as most elements' outer s, or in no orbital, as between the atoms. Most metals' empty p shells aren't projected on, so their neighbours' counts and shares take in part of that weight.", "The empty d shell of Ba is projected on for the shares, and not for the counts.", "The d shell of Ba is wide enough to take in part of the neighbours' states, so its weight at the Fermi level can be too high.", "These states are calculated without spin–orbit coupling, which would split Au 5d and Ba 5p."], "values": {"filled_shells": {"Ba 5p": {"electrons_per_atom": 6.0, "centre_eV": -13.71, "lower_mark_eV": -13.8, "upper_mark_eV": -13.0}, "Ag 4d": {"electrons_per_atom": 9.9, "centre_eV": -4.75, "lower_mark_eV": -5.7, "upper_mark_eV": -3.4}, "Au 5d": {"electrons_per_atom": 9.7, "centre_eV": -4.83, "lower_mark_eV": -5.8, "upper_mark_eV": -3.6}, "Ga 4s": {"electrons_per_atom": 1.6, "centre_eV": -6.16, "lower_mark_eV": -8.4, "upper_mark_eV": -1.5}, "Ga 4p": {"electrons_per_atom": 2.5, "centre_eV": -2.88, "lower_mark_eV": -6.6, "upper_mark_eV": -0.3}}, "states_at_the_fermi_level_per_eV_per_atom": 0.48, "mean_states_per_eV_per_atom_in_ranges_from_the_fermi_level": {"−1.5 to 0 eV": 0.38, "−0.3 to 0 eV": 0.42, "0 to 0.3 eV": 0.62, "0 to 1.5 eV": 0.46}, "shares_at_the_fermi_level_percent": {"Ga 4p": 50, "Ba 5d": 24, "Au 5d": 8, "Ga 4s": 3, "Ag 4d": 1, "the rest": 14}, "states_at_the_fermi_level_per_eV_per_atom_of_its_element": {"Ba 5d": 0.57, "Ag 4d": 0.043, "Au 5d": 0.091, "Ga 4s": 0.054, "Ga 4p": 0.8}}, "structure": {"cell": {"a": 4.701, "c": 10.544}, "sites": [["Ba", "2g", 0, 0.5, 0.2493], ["Ag", "1a", 0, 0, 0], ["Au", "1c", 0.5, 0.5, 0.5], ["Au", "1d", 0, 0, 0.5], ["Au", "2g", 0, 0.5, 0.8621], ["Ga", "1b", 0.5, 0.5, 0], ["Ga", "2g", 0, 0.5, 0.6132]], "relaxed_in": "r²SCAN", "starting_structure": "a calculated one from the Alexandria database"}, "ground_state": {"method": "r²SCAN", "program": "our DFT code", "energy_above_hull_meV_per_atom": 21, "magnetic_order": "none"}, "notes_on_the_results": {"notes": ["Within 1.5 eV of the Fermi level the density of states, per eV and atom and averaged over about 0.1 eV, is highest (0.65) at +0.20 eV. Within 1.5 eV of the Fermi level it is lowest (0.25) at the lower end of that range."]}, "run_times": {"this_property": ["Our DFT code, r²SCAN single point with density of states, 2 runs (10 atoms, 256 k-points, 1,372-point k-mesh for the density of states): 41 to 46 s each on 16 vCPUs (AMD EPYC).", "Of these, the runs added for the analysis of the shells (methods run: r²SCAN) used 11 vCPU-minutes.", "Of these, the runs added for the analysis of the Fermi level (methods run: r²SCAN) used 12 vCPU-minutes.", "A calculation may also rest on runs that weren't added for it."]}}